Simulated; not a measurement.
{"formula": "Zr3FeIr2", "space_group": "Cmmm", "property": "relaxed structure and formation energy", "method": {"name": "r²SCAN", "program": "dft", "known_error": "On magnetic metals in our tests, it missed measured formation enthalpies by 0.08 eV per atom and volumes by 2% on average. Its competing phases and elements may have used any of our builds. Put on one zero, their energies agreed within 0.13 meV per atom in nine of ten, but about one magnetic run in fifty ended in another state."}, "notes": ["A learned potential took the relaxation's first steps, and DFT finished it. No distortion of lower symmetry was looked for, except any that an order of spins or orbitals brings, so the crystal may be unstable against one.", "The values with spin–orbit coupling rest on a further run, with no atom moved and the spins started along c. All the others leave it out.", "The hull is built from a list of measured and predicted phases of these elements, in the same method. Most of those were relaxed by a learned potential and then loosely by DFT, which in a few left the potential's cell as it was.", "In our tests the cohesive energies of 22 transition metals missed by 0.4 eV per atom on average, and a compound carries its elements' errors in proportion.", "The states at the Fermi level are averaged over about 0.1 eV.", "A label such as Zr1 counts that element's sites, in the structure's order.", "The formation energy is relative to ω-Zr (lower in r²SCAN than its usual form), ferromagnetic bcc Fe and fcc Ir.", "Our list of phases has no other structure of this formula, so none was compared.", "r²SCAN puts the magnetic metals Cr, Fe and Co too low in energy beside many of their compounds, so one that has been made can seem unstable, most of all where that element is among its competing phases. In our tests, the formation energies of CoSb, Co₂P, Zr₂Co, HfCo₂, FeGe, FeSi and Cr₃Si lay about 0.1 to 0.2 eV per atom above measured ones, but those of Pt's alloys with Cr or Fe (CrPt₃, FePt, FePt₃ and Fe₃Pt) lay about as far below.", "r²SCAN can give a metal moments that are too large, or that the real one lacks, and can choose the wrong order."], "caution": "Some of these results are doubtful; see the notes after them.", "structure": {"cell": {"a": 4.619, "b": 13.871, "c": 6.531}, "sites": [["Zr", "4k", 0, 0, 0.247], ["Zr", "8n", 0, 0.331, 0.2445], ["Fe", "4i", 0, 0.1649, 0], ["Ir", "2b", 0.5, 0, 0], ["Ir", "2c", 0.5, 0, 0.5], ["Ir", "4j", 0, 0.1646, 0.5]], "relaxed_in": "r²SCAN", "before_relaxation": {"source": "a calculated one from the Alexandria database", "space_group": "Cmmm", "cell": {"a": 4.634, "b": 13.899, "c": 6.568}, "sites": [["Zr", "4k", 0, 0, 0.2469], ["Zr", "8n", 0, 0.3312, 0.244], ["Fe", "4i", 0, 0.1658, 0], ["Ir", "2b", 0.5, 0, 0], ["Ir", "2c", 0.5, 0, 0.5], ["Ir", "4j", 0, 0.1652, 0.5]]}}, "values": {"formation_energy_eV_per_atom": -0.652, "energy_above_hull_meV_per_atom": 78, "cohesive_energy_eV_per_atom": 6.65, "band_gap_eV": 0.0, "states_at_fermi_level_per_eV_per_atom": 0.65, "unenhanced_sommerfeld_coefficient_mJ_per_K2_per_mol_of_atoms": 1.53, "density_g_per_cm3": 11.33, "volume_Å3_per_atom": 17.43, "magnetic_order": "ferromagnetic", "kind_of_order_is_decided_in_this_method": false, "net_moment_μB_per_formula_unit": 1.37, "formation_energy_with_spin_orbit_eV_per_atom": -0.646, "band_gap_with_spin_orbit_eV": 0.0, "states_at_fermi_level_with_spin_orbit_per_eV_per_atom": 0.64, "dimensions_of_bonding": 3, "is_polar": false, "nearest_neighbours_Å": {"Zr–Fe": 2.8, "Zr–Ir": 2.82}, "neighbours": {"Zr1": "2 Fe at 2.80 Å, 6 Ir (4 at 2.82 and 2 at 2.84 Å) and 6 Zr (1 at 3.23, 4 at 3.29 and 1 at 3.30 Å)", "Zr2": "3 Fe (1 at 2.80 and 2 at 2.81 Å), 5 Ir (1 at 2.84, 3 at 2.85 and 1 at 2.88 Å) and 6 Zr at 3.19 to 3.34 Å", "Fe": "8 Zr (4 at 2.80 and 4 at 2.81 Å) and 4 Ir (2 at 3.25 and 2 at 3.27 Å)", "Ir1": "8 Zr (4 at 2.82 and 4 at 2.84 Å), 4 Fe at 3.25 Å and 2 Ir at 3.27 Å", "Ir2": "8 Zr (4 at 2.84 and 4 at 2.88 Å) and 6 Ir (4 at 3.25 and 2 at 3.27 Å)", "Ir3": "8 Zr (2 at 2.82 and 6 at 2.85 Å), 4 Ir (2 at 3.25 and 2 at 3.31 Å) and 2 Fe at 3.27 Å"}, "shortest_distances_of_other_pairs_Å": {"Fe–Fe": 3.3}, "lowest_mixture_of_other_formulas": [{"formula": "ZrIr", "space_group": "Cmcm", "share_of_atoms": 0.417, "formation_energy_eV_per_atom": -0.972, "structure_is_from": "the Materials Project"}, {"formula": "Zr5Ir3", "space_group": "P6_122", "share_of_atoms": 0.333, "formation_energy_eV_per_atom": -0.825, "structure_is_from": "the Materials Project"}, {"formula": "ZrFe2", "space_group": "Fd-3m", "share_of_atoms": 0.25, "formation_energy_eV_per_atom": -0.199, "structure_is_from": "the Materials Project"}], "energy_above_that_mixture_meV_per_atom": 78}, "notes_on_the_results": {"notes": ["The magnetic order is undecided, since the lowest states are too close to rank with confidence."]}, "run_times": {"relaxation_and_ground_state": ["The learned potential PET-OMat, first guess at the structure, which DFT may not use (12 atoms): 7 s on 4 vCPUs (Intel Xeon).", "r²SCAN single point, 4 runs (12 atoms): from 19 s (192 k-points, light settings) to 47 s (192 k-points, spin-polarised, light settings) on 4 vCPUs (Intel Xeon), summing to 2.3 min.", "r²SCAN single point, 18 runs (spin-polarised): from 12 s (12 atoms, 192 k-points, light settings) to 73 s (24 atoms, 96 k-points, light settings) on 16 vCPUs, summing to 10 min.", "r²SCAN relaxation, 4 runs (spin-polarised, 5 steps): from 18 s (12 atoms, 192 k-points) to 2.2 min (24 atoms, 216 k-points) on 16 vCPUs, summing to 3.6 min.", "r²SCAN single point with band energies (12 atoms, 432 k-points, bands at 188 k-points, spin-polarised): 22 s on 16 vCPUs (AMD EPYC).", "r²SCAN single point with density of states (12 atoms, 135 k-points, 1,080-point k-mesh for the density of states, spin-polarised): 27 s on 16 vCPUs (Intel Xeon).", "r²SCAN+SOC single point with density of states (12 atoms, 135 k-points, 1,080-point k-mesh for the density of states): 47 s on 16 vCPUs (AMD EPYC).", "Together these used 4.3 vCPU-hours."]}}